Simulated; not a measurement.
{"formula": "CrV(PO4)2F2", "space_group": "P-1", "property": "lattice thermal conductivity", "of": {"temperature_K": 600}, "method": {"name": "the phonons' Boltzmann equation with three-phonon, four-phonon and isotope scattering but none by spins, and wave-like tunnelling between branches, on forces from r²SCAN+U", "program": "The DFT code, phono3py 4.13 and FourPhonon 1.3, with our own scripts for the force constants", "known_error": "In our test of r²SCAN near 300 K on 44 crystals that are bonded in three dimensions, it lay typically 13% above single crystals' measured values and 50% above polycrystals', and one in ten was off by a factor of 2. None of those was a metal or a magnet, or held hydrogen."}, "notes": ["The crystal is taken as perfectly ordered, and any mixing of its elements on one kind of site, as in a solid solution, would usually lower the conductivity, and greatly if their masses differ widely.", "The conductivity is a mean over directions, for the perfect lattice as it is at 0 K, whether or not that survives to this temperature.", "The force constants were fitted to the forces in 138 randomly displaced supercells, with Born charges found by perturbation theory with PBEsol+U, on the crystal as relaxed in that, with a U of 2.8 eV on Cr and 2.4 eV on V.", "The forces are those of the ferromagnetic state that was calculated, at 0 K. Heat that the spins carry is left out, and so is their scattering of phonons. That scattering would lower the lattice's part, above all where the spins are disordered. In our test at 300 K, MnF₂, MnO and MnTe, and NiO and Fe₂O₃ with a U, came out at 0.7 to 1.4 times their measured conductivities, but Cr₂O₃ at 3.4 times.", "The strongest bonds set the cubic forces' share, which says little of a loosely held atom.", "The carriers' medians are weighted by the heat that each mode carries, and that of the free path needn't be the product of the other two. These medians follow whichever modes still carry the heat, so more scattering can raise them.", "Branches are counted from the lowest at each wavevector.", "The phonons' mesh has 567 wavevectors, and a listed mode's share of the heat is that of all its equivalent wavevectors together. The modes nearest Γ also stand for the longer waves that the mesh misses, so their shares, and those of the lowest frequencies, depend on the mesh.", "Tunnelling between branches is in the conductivity, and is left out of the shares of the heat and of the medians.", "An element's sites are numbered in the order in which the structure lists them.", "The heat capacity and the diffusivity too are the vibrations' alone.", "Wavevectors q are in the reciprocal axes of the conventional cell.", "The remaining notes are on the crystal's structure and ground state.", "In our tests on oxides, the gap in r²SCAN with a U missed measured ones by 0.5 eV on average, and was about as often too wide as too narrow.", "r²SCAN+U can choose the wrong magnetic order, or give one to a crystal that really has none."], "caution": "The crystal's structure or ground state is in some doubt; see the notes after the results.", "values": {"conductivity_W_per_m_K": 4.8, "conductivity_by_axis_W_per_m_K": {"a": 5.1, "b": 3.9, "c": 5.6}, "principal_conductivities_W_per_m_K": [3.4, 5.2, 5.7], "isotopically_pure_conductivity_W_per_m_K": 4.8, "conductivity_in_100_nm_grains_W_per_m_K": 4.1, "conductivity_by_axis_within_one_100_nm_grain_W_per_m_K": {"a": 4.5, "b": 3.2, "c": 4.6}, "frequency_below_which_heat_is_carried_in_100_nm_grains_cm-1": {"50%": 98, "90%": 384}, "percent_of_heat_by_the_lowest_three_branches_in_100_nm_grains": 63, "lattice_thermal_diffusivity_mm2_per_s": 1.5, "isochoric_heat_capacity_MJ_per_m3_K": 3.1, "heat_carriers": {"median_free_path_nm": 12, "median_speed_km_per_s": 3.7, "median_lifetime_ps": 3.2, "percent_of_heat_capacity_that_carries_half_the_heat": 1.4}, "frequency_below_which_heat_is_carried_cm-1": {"50%": 88, "90%": 346}, "percent_of_heat_by_frequency_cm-1": {"0 to 50": 20, "50 to 100": 39, "100 to 150": 15, "150 to 200": 6, "200 to 250": 4, "250 to 300": 3, "300 to 350": 3, "350 to 400": 3, "400 to 450": 2, "450 to 500": 1, "over 500": 5}, "percent_of_heat_by_branch": {"1": 21, "2": 30, "3": 19, "4": 4, "5": 3, "6": 2, "7 to 42": 22}, "modes_that_carry_the_most_heat": [{"branch": 3, "at": "q = (0, 0, 1/7)", "equivalent_wavevectors": 2, "frequency_cm-1": 52, "speed_km_per_s": 6.7, "lifetime_ps": 12, "percent_of_heat": 2.0}, {"branch": 3, "at": "q = (0, 1/9, 0)", "equivalent_wavevectors": 2, "frequency_cm-1": 48, "speed_km_per_s": 5.7, "lifetime_ps": 13, "percent_of_heat": 1.7}, {"branch": 2, "at": "q = (1/9, 0, −1/7)", "equivalent_wavevectors": 2, "frequency_cm-1": 38, "speed_km_per_s": 4.3, "lifetime_ps": 22, "percent_of_heat": 1.6}, {"branch": 2, "at": "q = (0, 1/9, −1/7)", "equivalent_wavevectors": 2, "frequency_cm-1": 32, "speed_km_per_s": 3.7, "lifetime_ps": 28, "percent_of_heat": 1.5}, {"branch": 3, "at": "q = (1/9, 0, 0)", "equivalent_wavevectors": 2, "frequency_cm-1": 54, "speed_km_per_s": 6.6, "lifetime_ps": 8.3, "percent_of_heat": 1.4}, {"branch": 2, "at": "q = (0, 1/9, 0)", "equivalent_wavevectors": 2, "frequency_cm-1": 36, "speed_km_per_s": 4.9, "lifetime_ps": 15, "percent_of_heat": 1.4}, {"branch": 2, "at": "q = (0, 0, 1/7)", "equivalent_wavevectors": 2, "frequency_cm-1": 39, "speed_km_per_s": 5.3, "lifetime_ps": 13, "percent_of_heat": 1.4}, {"branch": 2, "at": "q = (1/9, −1/9, 0)", "equivalent_wavevectors": 2, "frequency_cm-1": 39, "speed_km_per_s": 5.3, "lifetime_ps": 12, "percent_of_heat": 1.4}], "heat_capacity_weighted_anharmonic_linewidth_percent_of_frequency": 3.0, "cubic_forces_at_classical_thermal_displacements_percent_of_harmonic": 21, "four_phonon_percent_of_heat_carrying_phonons_scattering": 13, "tunnelling_percent_of_conductivity": 14}, "structure": {"cell": {"a": 5.024, "b": 5.155, "c": 7.194, "alpha": 110.24, "beta": 107.73, "gamma": 93.76}, "sites": [["Cr", "1a", 0, 0, 0], ["V", "1h", 0.5, 0.5, 0.5], ["P", "2i", 0.0838, 0.3736, 0.7486], ["O", "2i", 0.1484, 0.1385, 0.8236], ["O", "2i", 0.1646, 0.6648, 0.9207], ["O", "2i", 0.2471, 0.3665, 0.5943], ["O", "2i", 0.2399, 0.6855, 0.3858], ["F", "2i", 0.3539, 0.1865, 0.2428]], "relaxed_in": "r²SCAN+U (U = 1 eV on Cr and 1 eV on V)", "starting_structure": "a calculated one from the Materials Project"}, "ground_state": {"method": "r²SCAN+U", "program": "dft", "energy_above_hull_meV_per_atom": 49, "magnetic_order": "ferromagnetic", "kind_of_order_is_decided_in_this_method": false}, "notes_on_the_results": {"notes": ["The direction of the lowest principal value lies 26° from the normal to a and c.", "The conductivity would be 14% higher without four-phonon scattering, and 1% lower in the relaxation-time approximation.", "Our own correction for the longest sound waves, which phono3py's mesh samples poorly, gives 10% of the conductivity.", "The grains' walls are taken to scatter every phonon. The conductivity in grains includes 0.68 W/(m K) of tunnelling, which was calculated again with the walls' scattering added to the modes' widths. The values by axis within one grain include tunnelling.", "Tunnelling isn't calculated again for the mean values without four-phonon scattering and with one isotope of each element, but is held at 0.68 W/(m K).", "By the fitted force constants, the lowest optical mode at Γ is 124 cm⁻¹, with 59% of its kinetic energy on O (27% on O3 and 16% on O4), 23% on F and 18% on P; and the lowest mode of the waves that double the cell, at q = (1/2, 0, 1/2), is 69 cm⁻¹, with 36% of its kinetic energy on O (13% on O2 and 10% on O1), 25% on Cr, 17% on V, 11% on F and 10% on P. A mode can be low because its atoms are heavy, so these shares needn't show which atom is held most loosely.", "A separate calculation of its harmonic spectrum, by frozen waves, found no imaginary mode at its own wavevectors.", "The remaining notes are on the crystal's structure and ground state.", "The magnetic order is undecided, since the lowest states are too close to rank with confidence.", "The gap depends on the order: in r²SCAN+U and on the same k-points, another state, with opposed spins and no net moment, has a gap that is 0.09 eV wider."]}, "run_times": {"this_property": ["Drawing of randomly displaced supercells: 2 s on 4 vCPUs (AMD EPYC).", "r²SCAN+U single point, 146 runs (spin-polarised): from 16 s (70 atoms, 2×2×2 k-mesh) to 1.9 min (70 atoms, 16 k-points) on 16 vCPUs (AMD EPYC), summing to 78 min.", "PBEsol+U single point (14 atoms, 72 k-points, spin-polarised): 17 s on 4 vCPUs (AMD EPYC).", "PBEsol+U single point, 2 runs (14 atoms, spin-polarised): 18 s (280 k-points) and 19 s (320 k-points) on 16 vCPUs (AMD EPYC).", "PBEsol+U relaxation (14 atoms, 120 k-points, spin-polarised, 7 steps): 27 s on 16 vCPUs (AMD EPYC).", "PBEsol+U single point with band energies, 3 runs (14 atoms, 280 k-points, spin-polarised): from 18 s (bands at 59 k-points) to 31 s (bands at 430 k-points) on 16 vCPUs (AMD EPYC), summing to 68 s.", "PBEsol+U DFPT permittivity and Born charges with their ground state (14 atoms, 280 k-points, further k-points of its own for the field's response, spin-polarised): 2.3 min on 16 vCPUs (AMD EPYC).", "phono3py and FourPhonon, phonon Boltzmann transport with three-phonon scattering and randomly sampled four-phonon processes, after a fit of force constants to given forces (14 atoms, 567 three-phonon q-points): 10 min on 16 vCPUs (AMD EPYC).", "Together these used 25 vCPU-hours."]}}